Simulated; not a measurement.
{"material": "Re(0001) on PtSi(011) (MnP structure)", "family": "metal films on silicides and a germanide", "design": {"metal": "Re(0001)", "substrate": "PtSi(011)"}, "interface": "Re(0001) on PtSi(011) (MnP structure)", "metal_structure": "hcp", "model": "A clean film on a clean face, at 0 K. It is strained to a common cell with at least six of its atoms to a layer, and never to a smaller one or a multiple of that, even where the two lattices match, so it usually meets the face at many different sites. The work of adhesion is the work to part them, or twice the metal's surface energy if that is less. The contact angle follows from it by the Young–Dupré equation.", "method": "r²SCAN+rVV10 with PAW at 450 eV, in the DFT code. The learned potential PET-MAD searched for the face's reconstruction and the film's placing, and DFT relaxed the lowest that it found, with the ceramic's lower half held and the film's outer layers rigid. There is no dipole correction. Each material's crystal and surface energy, and an insulator's band edges, were calculated once beforehand, and aren't among this design's timed runs.", "check_against_measurements": {"summary": "No measurement of wetting was found for these crystals, so the values are unchecked. On insulating oxides and halides, the same method's changes were 0.73 J/m² off, against 0.84 for predicting none.", "properties": {}}, "work_of_adhesion_J_per_m2": 3.46, "work_to_part_J_per_m2": 3.46, "work_to_part_before_sides_relax_J_per_m2": 3.83, "work_to_part_by_PET_MAD_J_per_m2": 2.91, "given_back_as_sides_relax_J_per_m2": {"film": 0.13, "ceramic": 0.25}, "contact_angle_degrees": 86, "metal_surface_energy_J_per_m2": 3.21, "ceramic_surface_energy_mean_of_both_faces_J_per_m2": 1.5, "first_layer_above_highest_ceramic_atom_angstrom": 1.92, "first_layer_to_nearest_ceramic_atom": {"Re–Si": {"least_angstrom": 2.32, "mean_angstrom": 2.68, "film_atoms": 12, "film_atoms_near_the_least": 8, "near_means_within_angstrom": 0.35}, "Re–Pt": {"least_angstrom": 2.89, "mean_angstrom": 3.04, "film_atoms": 12, "film_atoms_near_the_least": 12, "near_means_within_angstrom": 0.35}}, "in_the_top_angstrom_of_a_cell_of_the_bare_face": "2 Si and 2 Pt", "area_angstrom2": 77.8, "film_principal_strains": [0.0177, -0.0295], "angle_as_laid_between_film_shortest_in_plane_bond_and_face_shortest_repeat_degrees": 0.0, "k_mesh": [5, 2, 1], "crystals": ["PtSi is indexed in Pnma, with a = 5.602 Å, b = 3.598 Å, c = 5.934 Å, as DFT relaxed it. It started from the Crystallography Open Database's entry 2106969, which PET-MAD relaxed first."], "structure_relaxed_by_PET_MAD": {"cell_angstrom": [[5.602, 0.0, 0.0], [0.0, 13.88, 0.0], [0.0, 0.0, 27.558]], "elements": ["Si", "Si", "Si", "Si", "Pt", "Pt", "Pt", "Pt", "Pt", "Pt", "Pt", "Pt", "Si", "Si", "Si", "Si", "Si", "Si", "Si", "Si", "Pt", "Pt", "Pt", "Pt", "Pt", "Pt", "Pt", "Pt", "Si", "Si", "Si", "Si", "Si", "Si", "Si", "Si", "Pt", "Pt", "Pt", "Pt", "Pt", "Pt", "Pt", "Pt", "Si", "Si", "Si", "Si", "Re", "Re", "Re", "Re", "Re", "Re", "Re", "Re", "Re", "Re", "Re", "Re", "Re", "Re", "Re", "Re", "Re", "Re", "Re", "Re", "Re", "Re", "Re", "Re", "Re", "Re", "Re", "Re", "Re", "Re", "Re", "Re", "Re", "Re", "Re", "Re", "Re", "Re", "Re", "Re", "Re", "Re", "Re", "Re", "Re", "Re", "Re", "Re"], "positions_angstrom": [[1.821, 2.981, 5.501], [1.821, 9.921, 5.501], [0.982, 6.449, 5.5], [0.982, 13.389, 5.5], [2.788, 5.042, 6.463], [2.788, 11.982, 6.463], [0.016, 1.569, 6.464], [0.016, 8.509, 6.464], [0.04, 4.416, 6.581], [0.04, 11.356, 6.581], [2.764, 0.948, 6.579], [2.764, 7.888, 6.579], [3.812, 2.991, 7.358], [3.812, 9.931, 7.358], [4.593, 6.46, 7.358], [4.593, 13.4, 7.358], [1.74, 4.65, 8.529], [1.74, 11.59, 8.529], [1.061, 1.18, 8.53], [1.061, 8.12, 8.53], [2.769, 6.689, 9.333], [2.769, 13.629, 9.333], [0.032, 3.218, 9.333], [0.032, 10.158, 9.333], [5.56, 6.103, 9.667], [5.555, 13.033, 9.61], [2.834, 2.646, 9.691], [2.84, 9.616, 9.604], [3.817, 4.698, 10.575], [3.804, 11.65, 10.573], [4.591, 1.225, 10.462], [4.586, 8.181, 10.4], [1.837, 6.428, 11.573], [1.836, 13.38, 11.642], [0.959, 3.015, 11.66], [1.062, 9.93, 11.541], [2.688, 1.64, 12.6], [2.876, 8.571, 12.266], [5.599, 4.959, 12.783], [5.635, 11.94, 12.385], [5.551, 0.874, 12.62], [5.694, 7.794, 12.466], [2.775, 4.588, 12.766], [2.84, 11.304, 12.832], [3.765, 6.79, 13.465], [3.774, 13.397, 13.458], [4.498, 2.924, 13.464], [4.93, 9.847, 13.434], [4.071, 1.164, 15.343], [6.89, 1.132, 15.387], [5.587, 3.493, 15.493], [4.075, 5.645, 15.462], [8.268, 3.395, 15.376], [6.874, 5.768, 15.347], [5.443, 8.063, 15.363], [3.889, 10.414, 15.471], [8.199, 8.081, 15.358], [6.804, 10.418, 15.318], [5.468, 12.719, 15.365], [8.205, 12.657, 15.451], [5.457, 0.388, 17.537], [8.265, 0.392, 17.56], [6.885, 2.675, 17.6], [5.481, 5.029, 17.628], [4.066, 2.697, 17.552], [8.231, 5.003, 17.576], [6.832, 7.326, 17.517], [5.433, 9.628, 17.548], [4.028, 7.324, 17.503], [8.209, 9.624, 17.588], [6.816, 11.943, 17.573], [4.05, 11.965, 17.572], [4.045, 1.14, 19.833], [6.846, 1.14, 19.833], [5.446, 3.453, 19.833], [4.045, 5.766, 19.833], [8.247, 3.453, 19.833], [6.846, 5.766, 19.833], [5.446, 8.08, 19.833], [4.045, 10.393, 19.833], [8.247, 8.08, 19.833], [6.846, 10.393, 19.833], [5.446, 12.706, 19.833], [8.247, 12.706, 19.833], [5.446, 0.369, 22.058], [8.247, 0.369, 22.058], [6.846, 2.682, 22.058], [5.446, 4.995, 22.058], [4.045, 2.682, 22.058], [8.247, 4.995, 22.058], [6.846, 7.309, 22.058], [5.446, 9.622, 22.058], [4.045, 7.309, 22.058], [8.247, 9.622, 22.058], [6.846, 11.935, 22.058], [4.045, 11.935, 22.058]]}, "structure_relaxed_by_DFT": {"cell_angstrom": [[5.602, 0.0, 0.0], [0.0, 13.88, 0.0], [0.0, 0.0, 27.558]], "elements": ["Si", "Si", "Si", "Si", "Pt", "Pt", "Pt", "Pt", "Pt", "Pt", "Pt", "Pt", "Si", "Si", "Si", "Si", "Si", "Si", "Si", "Si", "Pt", "Pt", "Pt", "Pt", "Pt", "Pt", "Pt", "Pt", "Si", "Si", "Si", "Si", "Si", "Si", "Si", "Si", "Pt", "Pt", "Pt", "Pt", "Pt", "Pt", "Pt", "Pt", "Si", "Si", "Si", "Si", "Re", "Re", "Re", "Re", "Re", "Re", "Re", "Re", "Re", "Re", "Re", "Re", "Re", "Re", "Re", "Re", "Re", "Re", "Re", "Re", "Re", "Re", "Re", "Re", "Re", "Re", "Re", "Re", "Re", "Re", "Re", "Re", "Re", "Re", "Re", "Re", "Re", "Re", "Re", "Re", "Re", "Re", "Re", "Re", "Re", "Re", "Re", "Re"], "positions_angstrom": [[1.821, 2.981, 5.501], [1.821, 9.921, 5.501], [0.982, 6.449, 5.5], [0.982, 13.389, 5.5], [2.788, 5.042, 6.463], [2.788, 11.982, 6.463], [0.016, 1.569, 6.464], [0.016, 8.509, 6.464], [0.04, 4.416, 6.581], [0.04, 11.356, 6.581], [2.764, 0.948, 6.579], [2.764, 7.888, 6.579], [3.812, 2.991, 7.358], [3.812, 9.931, 7.358], [4.593, 6.46, 7.358], [4.593, 13.4, 7.358], [1.74, 4.65, 8.529], [1.74, 11.59, 8.529], [1.061, 1.18, 8.53], [1.061, 8.12, 8.53], [2.769, 6.689, 9.333], [2.769, 13.629, 9.333], [0.032, 3.218, 9.333], [0.032, 10.158, 9.333], [5.555, 6.1, 9.657], [5.558, 13.044, 9.605], [2.842, 2.642, 9.635], [2.843, 9.625, 9.616], [3.814, 4.682, 10.512], [3.833, 11.646, 10.562], [4.571, 1.217, 10.461], [4.577, 8.177, 10.408], [1.86, 6.415, 11.56], [1.831, 13.359, 11.644], [0.977, 2.994, 11.66], [1.062, 9.916, 11.536], [2.718, 1.604, 12.541], [2.882, 8.578, 12.282], [5.62, 4.959, 12.69], [5.627, 11.918, 12.384], [5.571, 0.879, 12.601], [5.724, 7.767, 12.443], [2.805, 4.552, 12.702], [2.82, 11.307, 12.796], [3.771, 6.754, 13.399], [3.821, 13.37, 13.438], [4.497, 2.935, 13.416], [4.907, 9.803, 13.39], [4.064, 1.168, 15.279], [6.877, 1.151, 15.359], [5.584, 3.509, 15.446], [4.039, 5.667, 15.432], [8.26, 3.404, 15.348], [6.867, 5.784, 15.335], [5.454, 8.069, 15.338], [3.914, 10.428, 15.44], [8.197, 8.087, 15.297], [6.812, 10.421, 15.315], [5.472, 12.726, 15.337], [8.189, 12.676, 15.402], [5.45, 0.398, 17.472], [8.26, 0.399, 17.472], [6.867, 2.692, 17.52], [5.462, 5.034, 17.535], [4.071, 2.704, 17.47], [8.23, 5.008, 17.502], [6.824, 7.334, 17.46], [5.408, 9.631, 17.48], [4.015, 7.331, 17.448], [8.204, 9.628, 17.488], [6.813, 11.95, 17.487], [4.044, 11.973, 17.497], [4.039, 1.141, 19.787], [6.84, 1.141, 19.787], [5.44, 3.454, 19.787], [4.039, 5.767, 19.787], [8.24, 3.454, 19.787], [6.84, 5.767, 19.787], [5.44, 8.081, 19.787], [4.039, 10.394, 19.787], [8.24, 8.081, 19.787], [6.84, 10.394, 19.787], [5.44, 12.707, 19.787], [8.24, 12.707, 19.787], [5.439, 0.37, 22.012], [8.24, 0.37, 22.012], [6.84, 2.683, 22.012], [5.439, 4.996, 22.012], [4.039, 2.683, 22.012], [8.24, 4.996, 22.012], [6.84, 7.31, 22.012], [5.439, 9.623, 22.012], [4.039, 7.31, 22.012], [8.24, 9.623, 22.012], [6.84, 11.936, 22.012], [4.039, 11.936, 22.012]]}, "notes_on_the_results": {"warnings": ["The ceramic itself would cleave for less than the work of adhesion, at 3.01 J/m²."]}, "run_times": ["search of a film's placings with PET-MAD (96 atoms): 71 s on 16 vCPUs (AMD EPYC).", "r²SCAN+rVV10 relaxation of a slab, 5 runs (48 to 96 atoms): 49 to 673 s each on 16 vCPUs (AMD EPYC, Intel Xeon)."]}